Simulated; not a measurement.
{"formula": "Ga4SbAs3", "space_group": "P-43m", "property": "core-level shift in X-ray photoemission", "of": {"line": "As 3d", "reference": "arsenic, in space group 166"}, "method": {"name": "r²SCAN without spin–orbit coupling, with a core electron taken out of one atom in a supercell of 32 atoms, and the valence electrons relaxed (ΔSCF). Our own script subtracts the reference crystal's result", "program": "VASP 6.6.1, with our DFT code and pydefect 0.10.1 for a charged supercell's images", "known_error": "In our tests on 31 lines of mostly covalent crystals with a gap and no oxygen or halogen, it missed the measured shifts by 0.3 eV on average, usually too high, and by about 0.9 in diamond, AlN and ZnS, while in ionic oxides most shifts were about 1 eV too high."}, "notes": ["The hole leaves the supercell charged. The screening part includes a correction of +0.18 eV for its periodic images, with the electrons' permittivity of 13.0 that our DFT code gives in r²SCAN.", "Counted from the valence band's top, as the known error's measurements of such crystals are too, a shift tells as much of that top as of the atom's charge. Counted from the Fermi level, as most spectra are, the line would lie higher by up to that top's real distance from the conduction band. The top is r²SCAN's, whose error differs between kinds of state, so a small shift between two crystals with unlike tops may be the functional's.", "If the valence band's top is mainly of the p states of Sb, spin–orbit coupling would raise it, and the shift with it, by tenths of an eV.", "A positive shift is a higher binding energy than the reference's. The initial-state part is from the level's depth in the ground state, and the screening part is positive where the hole is screened less well than in the reference. Satellites, vibrations and surfaces are left out.", "The level's depth is from the crystal's own cell, and the screening part from two runs of the supercell with the same settings, with the hole and without. There the hole's atom is a species of its own, and the others may have softer PAW files.", "The reference was calculated at its measured structure.", "The remaining notes are on the crystal's structure and ground state.", "With spin–orbit coupling a gap in r²SCAN+rVV10 is usually too narrow, so it needn't be nearer the real one than the gap without."], "caution": "Some of these results are doubtful; see the notes after them.", "values": {"binding_energy_from_the_valence_band_top_eV": 40.64, "binding_energy_shift_eV": -1.06, "initial_state_part_eV": -1.27, "screening_part_eV": 0.21, "counted_from": "the valence band's top", "reference_counted_from": "the Fermi level"}, "structure": {"cell": {"a": 5.764}, "sites": [["Ga", "4e", 0.2584, 0.2584, 0.2584], ["Sb", "1a", 0, 0, 0], ["As", "3c", 0, 0.5, 0.5]], "relaxed_in": "r²SCAN+rVV10", "starting_structure": "an ordered model of a disordered alloy, made by putting other elements into a structure from the Materials Project or the Crystallography Open Database and relaxing it with the learned potential PET-OMat"}, "ground_state": {"method": "r²SCAN+rVV10", "program": "our DFT code", "energy_above_hull_meV_per_atom": 29, "magnetic_order": "none"}, "notes_on_the_results": {"notes": ["In the supercell of the reference, arsenic, the hole raises the Fermi level by 0.2 eV, so these energies may all be too low by up to that much.", "The remaining notes are on the crystal's structure and ground state.", "In r²SCAN+rVV10, a gap as narrow as this crystal's is often half the real one, or less."]}, "run_times": {"this_property": ["Our DFT code, r²SCAN DFPT permittivity and Born charges with their ground state (8 atoms, 256 k-points, further k-points of its own for the field's response): 22 s on 16 vCPUs (AMD EPYC).", "pydefect, image-charge correction: 2 s on 4 vCPUs (AMD EPYC).", "Its runs, timed or not, include those on its reference."]}}